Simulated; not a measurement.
{"material": "amorphous HfMgO₃ on monolayer MoTe₂", "family": "amorphous insulators on monolayer channels", "design": {"channel": "MoTe2", "host": "Hf", "guest": "Mg", "share": 0.5, "nitrogen": 0}, "what": "one periodic stack of amorphous HfMgO₃ and monolayer MoTe₂, with two interfaces", "formula": "Hf30Mg30Mo12H8O94Te24", "method": "A stack is periodic, with one perfect trigonal prismatic sheet of 12 formula units between the two faces of a film of the insulator. The film was melted and quenched alone by the learned potential PET-MAD, with every mass set to 25 u, and four hydrogens on each face, which extra anions balance (two H₂O in an oxide). Restraints kept it within 21 Å, the anions apart, and each hydrogen on an anion near its face. That potential, with D3's dispersion, laid the sheet on the film and set the stack's height. Then r²SCAN+rVV10 relaxed its atoms for up to about eight steps at Γ, and r²SCAN at one other k-point lined up the sheet and the film's middle by the potentials at their atoms. The insulator's edges are medians over 6 cells of the glass alone, which PET-MAD quenched and r²SCAN relaxed. They are from PBE0 with 1/ε∞ of exact exchange, in one snapshot of PET-MAD's zero-point and 300 K vibrations. The sheet is cut from the 2H crystal, as r²SCAN+rVV10 relaxes that. Its edges are the free sheet's in HSE06, each moved as spin–orbit coupling moves r²SCAN's. The code is our DFT code, but for the crystal, the spin–orbit shifts and the glass's ε∞, which are VASP's.", "check_against_measurements": {"summary": "This method failed its check, against 20 barriers for holes by photoemission on MoS₂ and WS₂ of one or more layers. A change of insulator was 1.31 eV off (root mean square), where 0.5 was allowed and predicting no change gives 1.28. The values were 1.0 eV off, and the worst, one each of TiO₂ and ZnO, 2.5 eV. Three changes of channel on silica were 0.95 eV off, against 0.57. Six conduction edges by internal photoemission were from 0.4 eV too low to 1.4 eV too high. These figures are from before hydrogen was tethered to the anions in the melt. The channel's gap, which the barrier for electrons subtracts, is unchecked, as are the density, the permittivity and the bonds.", "properties": {}}, "caveats": ["The barriers rest on the dipoles of the film's faces, which the potential and the assumed amount of hydrogen set, and the standard errors leave that out. The potential feels no long-range field, and nothing keeps a film unpolarised. So a stack's barriers are for the film's middle, between faces whose own can differ by 2 eV. An insulator that is grown on a sheet may meet it quite differently, and its screening of the sheet's gap isn't included.", "A stack has a gap if r²SCAN gives it over 0.3 eV at its one k-point. The others are averaged in, and the mean is unsound if they are the majority.", "By our own rule, a cell is partly crystallised if its cations' strongest Bragg peak is over half a perfect crystal's. Glassy ones have 0.15 to 0.4 of it, and some lie between.", "The hybrid's gaps of these glasses can miss those of real films by about 2 eV either way. Silica's is 9.9 eV against a measured 8.9 (Afanas'ev and Stesmans, 2000).", "The quick quench leaves defects in some films, such as molecules of water, or silicon with under four anions."], "this_stack": {"electron_barrier_ev": 2.502, "hole_barrier_ev": 2.294, "r2scan_gap_at_one_k_point_ev": 1.486}, "mean_of_all_stacks": {"electron_barrier_ev": 2.432, "hole_barrier_ev": 2.361, "percent_with_a_gap": 100.0}, "partly_crystallised": false, "strongest_bragg_peak_of_the_cations": 0.274, "closest_pair_across_without_hydrogen": {"atoms": "Te–O", "angstrom": 2.92}, "hydrogens_on_no_anion": 0, "oxygens_with_two_or_more_hydrogens": 1, "quench_ps": 14.7, "structure_from_learned_potential": {"lattice_angstrom": [[12.271, 0.0, 0.0], [-6.135, 10.627, 0.0], [0.0, 0.0, 23.626]], "sites_fractional": [["Mo", 0.1678, 0.6517, 0.0786], ["Te", 0.8322, 0.3166, 0.003], ["Te", 0.828, 0.3165, 0.1564], ["Mo", 0.3305, 0.9814, 0.0776], ["Te", 0.9986, 0.6487, 0.0019], ["Te", 0.0023, 0.6546, 0.1513], ["Mo", 0.1639, 0.1509, 0.0785], ["Te", 0.8294, 0.8161, 0.0011], ["Te", 0.8318, 0.8167, 0.1537], ["Mo", 0.3329, 0.4823, 0.0812], ["Te", 0.9967, 0.1514, 0.0026], ["Te", 0.9957, 0.1479, 0.1551], ["Mo", 0.498, 0.8164, 0.0782], ["Te", 0.1623, 0.4777, 0.0084], ["Te", 0.1645, 0.4843, 0.1563], ["Mo", 0.4937, 0.3136, 0.078], ["Te", 0.1652, 0.985, 0.0015], ["Te", 0.1643, 0.9823, 0.1533], ["Mo", 0.6638, 0.6504, 0.0781], ["Te", 0.3297, 0.317, 0.0026], ["Te", 0.3306, 0.3143, 0.1563], ["Mo", 0.8306, 0.9831, 0.0779], ["Te", 0.4956, 0.6473, 0.0025], ["Te", 0.5, 0.652, 0.1554], ["Mo", 0.6647, 0.1505, 0.0782], ["Te", 0.3315, 0.8147, 0.0009], ["Te", 0.3332, 0.8175, 0.1546], ["Mo", 0.8315, 0.4825, 0.0787], ["Te", 0.4967, 0.1484, 0.0018], ["Te", 0.4964, 0.1484, 0.1534], ["Mo", 0.9978, 0.8184, 0.0765], ["Te", 0.6634, 0.4804, 0.0037], ["Te", 0.6604, 0.4813, 0.1528], ["Mo", 0.994, 0.3142, 0.0814], ["Te", 0.664, 0.9837, 0.0017], ["Te", 0.6645, 0.9834, 0.1539], ["O", 0.591, 0.7652, 0.7469], ["O", 0.0196, 0.7102, 0.6783], ["Hf", 0.1833, 0.7439, 0.6257], ["O", 0.9109, 0.0222, 0.369], ["O", 0.638, 0.9166, 0.5964], ["O", 0.8194, 0.3178, 0.7159], ["Mg", 0.2829, 0.7591, 0.4784], ["Hf", 0.9729, 0.8388, 0.5539], ["Mg", 0.516, 0.5081, 0.4654], ["O", 0.432, 0.6198, 0.3206], ["O", 0.3489, 0.913, 0.6122], ["O", 0.1324, 0.8688, 0.591], ["O", 0.7342, 0.1366, 0.5166], ["Hf", 0.7765, 0.9907, 0.5319], ["O", 0.1994, 0.3023, 0.5153], ["O", 0.8235, 0.7192, 0.5982], ["O", 0.5985, 0.8629, 0.3373], ["O", 0.2986, 0.214, 0.737], ["O", 0.8492, 0.6262, 0.4125], ["Mg", 0.7588, 0.4465, 0.4292], ["O", 0.0575, 0.0432, 0.8176], ["O", 0.3412, 0.1499, 0.4793], ["O", 0.4684, 0.8625, 0.5071], ["O", 0.2384, 0.6837, 0.3208], ["Hf", 0.0135, 0.1874, 0.8073], ["O", 0.9708, 0.563, 0.7624], ["O", 0.7839, 0.5248, 0.6506], ["Mg", 0.8565, 0.7217, 0.6812], ["Hf", 0.7706, 0.2911, 0.8319], ["Hf", 0.0552, 0.4033, 0.5903], ["Mg", 0.5171, 0.9789, 0.5779], ["O", 0.1996, 0.6434, 0.5534], ["O", 0.7121, 0.594, 0.869], ["Mg", 0.1917, 0.0771, 0.34], ["Hf", 0.7801, 0.5217, 0.5632], ["O", 0.2207, 0.4364, 0.6225], ["O", 0.4121, 0.1539, 0.8244], ["O", 0.0725, 0.9138, 0.3732], ["O", 0.1262, 0.1438, 0.6399], ["Mg", 0.1878, 0.4143, 0.4584], ["O", 0.7828, 0.7419, 0.3133], ["O", 0.1194, 0.0281, 0.5278], ["Hf", 0.3369, 0.4413, 0.3414], ["O", 0.6241, 0.1455, 0.6229], ["O", 0.6782, 0.9444, 0.4501], ["Hf", 0.0474, 0.2089, 0.3353], ["Hf", 0.0756, 0.1548, 0.5566], ["O", 0.7225, 0.6201, 0.7473], ["Mg", 0.5163, 0.0684, 0.8491], ["O", 0.7479, 0.1608, 0.4008], ["O", 0.2175, 0.9673, 0.7302], ["O", 0.4794, 0.0729, 0.5207], ["Mg", 0.5232, 0.2512, 0.4959], ["O", 0.567, 0.389, 0.4371], ["O", 0.0433, 0.2085, 0.7259], ["Hf", 0.6791, 0.1421, 0.7013], ["O", 0.1955, 0.5543, 0.8857], ["O", 0.8912, 0.4105, 0.6002], ["Mg", 0.7487, 0.0093, 0.3699], ["O", 0.5452, 0.174, 0.4225], ["O", 0.4224, 0.6114, 0.8422], ["Hf", 0.0399, 0.77, 0.4247], ["Mg", 0.8931, 0.8917, 0.7933], ["O", 0.6038, 0.6671, 0.4186], ["O", 0.5267, 0.3811, 0.6845], ["Mg", 0.7344, 0.2656, 0.5663], ["Hf", 0.5498, 0.543, 0.7081], ["Mg", 0.3481, 0.7224, 0.851], ["O", 0.0206, 0.6856, 0.3393], ["O", 0.839, 0.0357, 0.806], ["O", 0.6645, 0.1182, 0.7902], ["Hf", 0.5406, 0.7587, 0.4718], ["Hf", 0.0623, 0.5099, 0.8239], ["Mg", 0.6496, 0.6765, 0.5695], ["Mg", 0.6192, 0.7118, 0.3358], ["Mg", 0.3833, 0.956, 0.6981], ["O", 0.9578, 0.6652, 0.5276], ["O", 0.1997, 0.9102, 0.8333], ["O", 0.3563, 0.4806, 0.7154], ["Mg", 0.5238, 0.2458, 0.6327], ["O", 0.965, 0.4491, 0.2961], ["Mg", 0.3397, 0.5957, 0.579], ["Hf", 0.5601, 0.8134, 0.6672], ["Mg", 0.593, 0.6377, 0.8295], ["O", 0.9433, 0.0998, 0.4916], ["O", 0.3496, 0.141, 0.6071], ["Hf", 0.9135, 0.492, 0.6807], ["Mg", 0.0084, 0.5441, 0.4989], ["O", 0.6812, 0.3779, 0.7925], ["O", 0.2026, 0.3114, 0.2913], ["Mg", 0.3505, 0.0297, 0.419], ["Hf", 0.0876, 0.5451, 0.3576], ["O", 0.3473, 0.421, 0.4263], ["O", 0.7666, 0.0378, 0.6958], ["O", 0.6578, 0.2047, 0.891], ["Hf", 0.5187, 0.2903, 0.3646], ["O", 0.1461, 0.1709, 0.3962], ["O", 0.5006, 0.8964, 0.8417], ["O", 0.7005, 0.3668, 0.3423], ["O", 0.4677, 0.3999, 0.3246], ["O", 0.9507, 0.3089, 0.8327], ["Hf", 0.1154, 0.7721, 0.7602], ["Mg", 0.7644, 0.7057, 0.4556], ["Hf", 0.4112, 0.7713, 0.3533], ["O", 0.8858, 0.1906, 0.3064], ["O", 0.4727, 0.613, 0.5274], ["Hf", 0.2286, 0.0768, 0.7982], ["Mg", 0.2154, 0.3098, 0.6818], ["O", 0.062, 0.0604, 0.2843], ["O", 0.9065, 0.976, 0.5888], ["Mg", 0.0049, 0.0163, 0.4357], ["O", 0.9142, 0.4082, 0.4034], ["Hf", 0.9322, 0.0562, 0.6717], ["O", 0.2488, 0.7729, 0.7069], ["O", 0.3841, 0.7028, 0.6454], ["O", 0.5898, 0.6643, 0.6452], ["O", 0.6763, 0.5689, 0.5153], ["Mg", 0.8283, 0.6184, 0.3295], ["O", 0.8291, 0.5315, 0.2599], ["O", 0.9405, 0.8428, 0.469], ["O", 0.1758, 0.4843, 0.7692], ["O", 0.7122, 0.8168, 0.8409], ["O", 0.4904, 0.4542, 0.7913], ["Mg", 0.2513, 0.5668, 0.6941], ["Hf", 0.2892, 0.0178, 0.5447], ["O", 0.3596, 0.1263, 0.351], ["O", 0.909, 0.9024, 0.7078], ["O", 0.9681, 0.2186, 0.6033], ["Hf", 0.579, 0.0426, 0.455], ["Mg", 0.9272, 0.9018, 0.3223], ["O", 0.1102, 0.6431, 0.4338], ["O", 0.5335, 0.9406, 0.7152], ["Hf", 0.8183, 0.5747, 0.8078], ["Hf", 0.6466, 0.9314, 0.7904], ["Hf", 0.823, 0.3003, 0.3385], ["O", 0.3698, 0.6829, 0.428], ["O", 0.094, 0.544, 0.6546], ["O", 0.8145, 0.4116, 0.5005], ["O", 0.7167, 0.8091, 0.5135], ["O", 0.8868, 0.4808, 0.8589], ["Mg", 0.8682, 0.2775, 0.4664], ["Mg", 0.2704, 0.2467, 0.4558], ["Hf", 0.3173, 0.4543, 0.801], ["O", 0.5063, 0.1557, 0.7125], ["O", 0.1839, 0.6982, 0.8171], ["Hf", 0.4994, 0.2888, 0.7622], ["O", 0.1343, 0.4047, 0.3761], ["O", 0.0413, 0.4007, 0.5044], ["O", 0.1955, 0.2942, 0.837], ["O", 0.95, 0.7575, 0.7972], ["O", 0.6216, 0.3412, 0.566], ["O", 0.2159, 0.8829, 0.4692], ["Mg", 0.2356, 0.0872, 0.6698], ["O", 0.4328, 0.9252, 0.3989], ["H", 0.0907, 0.0892, 0.2463], ["H", 0.868, 0.5906, 0.2292], ["H", 0.8909, 0.4999, 0.2693], ["H", 0.0843, 0.7381, 0.3124], ["H", 0.6956, 0.5491, 0.9045], ["H", 0.2024, 0.4945, 0.9094], ["H", 0.1606, 0.8696, 0.8682], ["H", 0.7384, 0.8469, 0.8789]]}, "structure_after_r2scan": {"lattice_angstrom": [[12.271, 0.0, 0.0], [-6.135, 10.627, 0.0], [0.0, 0.0, 23.626]], "sites_fractional": [["Mo", 0.185, 0.6139, 0.0723], ["Te", 0.8489, 0.2678, 0.9919], ["Te", 0.8461, 0.2684, 0.1515], ["Mo", 0.362, 0.9326, 0.0732], ["Te", 0.0178, 0.6018, 0.9933], ["Te", 0.0187, 0.6005, 0.1493], ["Mo", 0.183, 0.1162, 0.0714], ["Te", 0.8504, 0.7682, 0.9927], ["Te", 0.8494, 0.7687, 0.1505], ["Mo", 0.3655, 0.4328, 0.0735], ["Te", 0.0144, 0.1023, 0.9927], ["Te", 0.0145, 0.1011, 0.1494], ["Mo", 0.5032, 0.7534, 0.0722], ["Te", 0.1835, 0.4299, 0.0061], ["Te", 0.1831, 0.4332, 0.1442], ["Mo", 0.4986, 0.2503, 0.0707], ["Te", 0.1831, 0.9348, 0.002], ["Te", 0.182, 0.935, 0.1425], ["Mo", 0.683, 0.6144, 0.0719], ["Te", 0.3487, 0.268, 0.9918], ["Te", 0.3491, 0.2652, 0.1519], ["Mo", 0.8623, 0.9343, 0.0714], ["Te", 0.5163, 0.5998, 0.9935], ["Te", 0.5182, 0.6015, 0.1521], ["Mo", 0.6817, 0.1158, 0.0709], ["Te", 0.3499, 0.7674, 0.9938], ["Te", 0.3505, 0.7661, 0.1519], ["Mo", 0.8619, 0.4332, 0.0712], ["Te", 0.5116, 0.096, 0.9926], ["Te", 0.5157, 0.1008, 0.1509], ["Mo", 0.0029, 0.755, 0.0719], ["Te", 0.6809, 0.4324, 0.0014], ["Te", 0.6788, 0.4303, 0.1407], ["Mo", 0.9992, 0.2533, 0.0731], ["Te", 0.6822, 0.9344, 0.0011], ["Te", 0.6827, 0.9359, 0.1417], ["O", 0.5824, 0.7726, 0.746], ["O", 0.0174, 0.7211, 0.6804], ["Hf", 0.184, 0.7555, 0.6289], ["O", 0.9074, 0.0327, 0.3714], ["O", 0.6332, 0.927, 0.5976], ["O", 0.8155, 0.3288, 0.7202], ["Mg", 0.2801, 0.771, 0.4792], ["Hf", 0.9713, 0.8501, 0.5552], ["Mg", 0.5124, 0.5203, 0.466], ["O", 0.4268, 0.6313, 0.3206], ["O", 0.348, 0.925, 0.6144], ["O", 0.1304, 0.8788, 0.593], ["O", 0.7292, 0.147, 0.5182], ["Hf", 0.7733, 0.0023, 0.5328], ["O", 0.1976, 0.3149, 0.5171], ["O", 0.8205, 0.7306, 0.5988], ["O", 0.5941, 0.8738, 0.3391], ["O", 0.2955, 0.2276, 0.736], ["O", 0.8446, 0.6365, 0.4143], ["Mg", 0.7565, 0.4576, 0.4309], ["O", 0.0462, 0.0466, 0.8193], ["O", 0.3371, 0.1613, 0.4803], ["O", 0.465, 0.8745, 0.5077], ["O", 0.2336, 0.6949, 0.3211], ["Hf", 0.0048, 0.1916, 0.8083], ["O", 0.9666, 0.5749, 0.7646], ["O", 0.7823, 0.5357, 0.6515], ["Mg", 0.8543, 0.7311, 0.6816], ["Hf", 0.767, 0.3014, 0.8303], ["Hf", 0.0511, 0.4136, 0.5922], ["Mg", 0.5156, 0.9937, 0.5787], ["O", 0.1936, 0.6514, 0.5551], ["O", 0.7059, 0.5949, 0.8739], ["Mg", 0.19, 0.0898, 0.3413], ["Hf", 0.7773, 0.5343, 0.5641], ["O", 0.2157, 0.444, 0.6253], ["O", 0.4076, 0.1699, 0.8255], ["O", 0.0724, 0.9258, 0.3757], ["O", 0.1209, 0.1519, 0.6411], ["Mg", 0.1846, 0.4266, 0.4596], ["O", 0.7795, 0.7508, 0.3158], ["O", 0.116, 0.0389, 0.5295], ["Hf", 0.3333, 0.4532, 0.3421], ["O", 0.6215, 0.1588, 0.6245], ["O", 0.6749, 0.9562, 0.4509], ["Hf", 0.0441, 0.2193, 0.3372], ["Hf", 0.0733, 0.1665, 0.558], ["O", 0.724, 0.6322, 0.748], ["Mg", 0.5104, 0.0797, 0.8493], ["O", 0.7448, 0.1734, 0.4018], ["O", 0.2126, 0.9818, 0.7326], ["O", 0.4751, 0.0841, 0.5211], ["Mg", 0.5197, 0.2631, 0.4971], ["O", 0.5631, 0.4005, 0.4382], ["O", 0.0363, 0.2146, 0.7275], ["Hf", 0.6765, 0.1531, 0.7025], ["O", 0.1802, 0.5608, 0.8911], ["O", 0.8882, 0.4196, 0.6029], ["Mg", 0.7456, 0.0212, 0.3707], ["O", 0.5446, 0.1881, 0.4232], ["O", 0.4089, 0.6145, 0.8477], ["Hf", 0.0357, 0.7797, 0.4265], ["Mg", 0.8846, 0.8965, 0.7944], ["O", 0.6001, 0.6789, 0.4194], ["O", 0.5251, 0.3998, 0.6872], ["Mg", 0.7317, 0.2776, 0.5678], ["Hf", 0.5493, 0.5624, 0.7125], ["Mg", 0.3391, 0.7301, 0.8542], ["O", 0.0145, 0.6951, 0.3411], ["O", 0.8293, 0.0405, 0.8072], ["O", 0.6576, 0.1253, 0.791], ["Hf", 0.5369, 0.7706, 0.4725], ["Hf", 0.0554, 0.5198, 0.8265], ["Mg", 0.6459, 0.6884, 0.5706], ["Mg", 0.615, 0.7224, 0.3366], ["Mg", 0.3803, 0.9711, 0.7003], ["O", 0.9555, 0.6772, 0.5278], ["O", 0.1988, 0.9278, 0.8342], ["O", 0.3532, 0.4932, 0.7187], ["Mg", 0.5217, 0.2618, 0.6347], ["O", 0.9593, 0.4617, 0.2965], ["Mg", 0.3345, 0.6028, 0.5806], ["Hf", 0.55, 0.8218, 0.6669], ["Mg", 0.5787, 0.6357, 0.8429], ["O", 0.9408, 0.1118, 0.4931], ["O", 0.3478, 0.1537, 0.6082], ["Hf", 0.9108, 0.5032, 0.6829], ["Mg", 0.0094, 0.5572, 0.5012], ["O", 0.6773, 0.39, 0.7929], ["O", 0.2005, 0.3192, 0.2929], ["Mg", 0.3462, 0.0417, 0.4198], ["Hf", 0.0833, 0.5564, 0.3579], ["O", 0.3435, 0.4342, 0.4272], ["O", 0.7632, 0.0495, 0.6963], ["O", 0.6543, 0.2184, 0.8904], ["Hf", 0.5175, 0.3043, 0.3654], ["O", 0.1433, 0.1821, 0.3983], ["O", 0.4924, 0.9043, 0.8425], ["O", 0.7005, 0.3855, 0.3422], ["O", 0.4677, 0.4163, 0.3272], ["O", 0.9466, 0.317, 0.8336], ["Hf", 0.1134, 0.787, 0.7632], ["Mg", 0.7607, 0.7178, 0.4566], ["Hf", 0.4063, 0.7826, 0.3537], ["O", 0.884, 0.2036, 0.3084], ["O", 0.4692, 0.6255, 0.5285], ["Hf", 0.2229, 0.0961, 0.8], ["Mg", 0.213, 0.3172, 0.6842], ["O", 0.0574, 0.0686, 0.2868], ["O", 0.9025, 0.9862, 0.5897], ["Mg", 0.0031, 0.0282, 0.4378], ["O", 0.9107, 0.4195, 0.4041], ["Hf", 0.9266, 0.0638, 0.6723], ["O", 0.2469, 0.7881, 0.7106], ["O", 0.3727, 0.7119, 0.6464], ["O", 0.582, 0.6737, 0.6459], ["O", 0.673, 0.5808, 0.5163], ["Mg", 0.8191, 0.6212, 0.3306], ["O", 0.8354, 0.5578, 0.2553], ["O", 0.9372, 0.8541, 0.4706], ["O", 0.1709, 0.4922, 0.7732], ["O", 0.6985, 0.8184, 0.8427], ["O", 0.4881, 0.4684, 0.7954], ["Mg", 0.2454, 0.5721, 0.6966], ["Hf", 0.286, 0.0291, 0.546], ["O", 0.359, 0.1405, 0.3514], ["O", 0.9025, 0.9103, 0.7088], ["O", 0.9641, 0.2288, 0.6041], ["Hf", 0.5751, 0.0544, 0.4554], ["Mg", 0.9246, 0.9107, 0.3258], ["O", 0.1074, 0.6538, 0.4349], ["O", 0.5286, 0.9508, 0.7156], ["Hf", 0.8151, 0.586, 0.8097], ["Hf", 0.6368, 0.937, 0.7911], ["Hf", 0.8196, 0.3131, 0.3392], ["O", 0.3662, 0.6948, 0.4282], ["O", 0.0913, 0.5543, 0.6576], ["O", 0.813, 0.4235, 0.5022], ["O", 0.7127, 0.8209, 0.5145], ["O", 0.8807, 0.4882, 0.8604], ["Mg", 0.8648, 0.2885, 0.4674], ["Mg", 0.2685, 0.2605, 0.4571], ["Hf", 0.3108, 0.46, 0.8031], ["O", 0.5042, 0.1694, 0.7141], ["O", 0.1774, 0.7086, 0.8204], ["Hf", 0.4965, 0.3027, 0.7633], ["O", 0.1303, 0.416, 0.377], ["O", 0.038, 0.4108, 0.5062], ["O", 0.1945, 0.2896, 0.8338], ["O", 0.9462, 0.7683, 0.8011], ["O", 0.6189, 0.3539, 0.5671], ["O", 0.212, 0.8937, 0.4715], ["Mg", 0.2319, 0.0973, 0.6705], ["O", 0.4277, 0.9366, 0.4], ["H", 0.0829, 0.0976, 0.2486], ["H", 0.881, 0.6285, 0.2303], ["H", 0.8931, 0.5221, 0.265], ["H", 0.077, 0.7487, 0.3138], ["H", 0.685, 0.5307, 0.9026], ["H", 0.1876, 0.4977, 0.9127], ["H", 0.1582, 0.892, 0.8697], ["H", 0.7287, 0.8584, 0.8791]]}, "definitions": "The barrier for holes is the channel's valence edge less the insulator's, and that for electrons is the insulator's conduction edge less the channel's. By our own rule, the glass's valence edge passes over one filled level for every 20 anions, which in oxides usually puts it 0.2 to 0.7 eV under the highest, and with nitrogen can put it further. Its conduction edge passes over up to as many empty levels that are spread over fewer than ten atoms.", "run_times": ["r²SCAN and HSE06 on the channel in our DFT code, 2 runs (3 to 12 atoms): 17 to 235 s each on 16 vCPUs (AMD EPYC, Intel Xeon).", "melt, quench and vibrations of the glass with PET-MAD, 6 runs (110 atoms): 1,648 to 2,528 s each on 4 vCPUs (AMD EPYC).", "r²SCAN relaxation of the glass in our DFT code, 6 runs (110 atoms): 123 to 495 s each on 16 vCPUs (AMD EPYC, Intel Xeon).", "levels of the glass in our DFT code, once with HSE06 and twice with dielectric-dependent PBE0, 6 runs (110 atoms): 381 to 506 s each on 16 vCPUs (AMD EPYC).", "melt and quench of the film with PET-MAD, 16 runs (162 atoms): 2,779 to 4,248 s each on 4 vCPUs (AMD EPYC).", "relaxation of the sheet on the film with PET-MAD and D3, 16 runs (198 atoms): 366 to 785 s each on 4 vCPUs (AMD EPYC, Intel Xeon).", "r²SCAN+rVV10 relaxation of the stack in our DFT code, 15 runs (198 atoms): 132 to 308 s each on 16 vCPUs (AMD EPYC, Intel Xeon).", "r²SCAN+rVV10 relaxation of the stack in our DFT code, with no result as it stopped with an error, 2 runs: 454 to 759 s each on 16 vCPUs (AMD EPYC, Intel Xeon)."]}